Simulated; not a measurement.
{"formula": "InBi", "space_group": "F-43m", "property": "plasma frequency and Fermi velocity", "method": {"name": "r²SCAN+rVV10", "program": "The DFT code and BoltzTraP2 26.3.1", "known_error": "In our tests on 28 metals, its plasma frequencies missed the measured ones by 13% in the median and were mostly too high, most of all in the magnets Fe and FeSn, at 1.7 and 2.6 times the measured."}, "notes": ["BoltzTraP2 interpolated the bands from 1440 irreducible k-points. The sums over the Fermi surface are at 300 K, without spin–orbit coupling. The plasma frequency is Drude's, unscreened. All electrons are taken to have one mean free path λ, which isn't calculated. Correlations that make electrons heavier are left out."], "caution": "Some of these results are doubtful; see the notes after them.", "values": {"plasma_frequency_eV": 0.31, "rms_fermi_velocity_1e5_m_per_s": 3.19, "resistivity_times_mean_free_path_1e-16_ohm_m2": null}, "structure": {"cell": {"a": 6.714}, "sites": [["In", "4a", 0, 0, 0], ["Bi", "4c", 0.25, 0.25, 0.25]], "relaxed_in": "r²SCAN+rVV10", "starting_structure": "a calculated one from the Alexandria database"}, "ground_state": {"method": "r²SCAN+rVV10", "program": "dft", "energy_above_hull_meV_per_atom": 0, "magnetic_order": "none"}, "notes_on_the_results": {"notes": ["On their own k-mesh, these sums have 0.014 states per eV and atom at the Fermi level.", "The resistivity times λ is 1800 × 10⁻¹⁶ Ω m² in all directions. A product of over 999 isn't given as a value, since it is only rough, and the k-mesh's noise can make it far too low.", "In this method it has few carriers, whose number rests on a slight overlap of the bands, so these figures are only rough.", "The remaining notes are on the crystal's structure and ground state.", "The ground state's bands, in r²SCAN+rVV10, touch or overlap only slightly, and that functional can close a real gap.", "Spin–orbit coupling takes the ground state's density of states at the Fermi level from 0.02 to 0.08 per eV per atom."]}, "run_times": {"this_property": ["r²SCAN+rVV10 single point with band energies, 8 runs (2 atoms, 9×9×9 k-mesh): from 6 s (bands at 45 k-points) to 12 s (bands at 320 k-points) on 4 vCPUs (AMD EPYC), summing to 76 s.", "r²SCAN+rVV10 single point with band energies (2 atoms, 9×9×9 k-mesh, bands at 1,440 k-points): 8 s on 16 vCPUs (AMD EPYC).", "BoltzTraP2, band interpolation and Boltzmann transport, 5 runs (2 atoms, 3 bands): from 8 s (45 irreducible k-points) to 47 s (1,440 irreducible k-points) on 4 vCPUs (AMD EPYC), summing to 86 s.", "Together these used 13 vCPU-minutes."]}}